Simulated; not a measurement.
{"formula": "Sr2Ag(BO3)2", "space_group": "C2/m", "property": "electric field gradients and quadrupole couplings", "method": {"name": "r²SCAN", "program": "dft", "known_error": "In our tests on 74 crystals, none a known magnet or with a U, 83 quadrupole couplings lay typically 10% from the measured ones, but small ones can be far off, and in four salts with nearly degenerate d orbitals Fe's Mössbauer splittings were mostly 1.6 to 3 times too large."}, "notes": ["The gradients are for atoms at rest. Vzz is the tensor's principal value of largest size. A coupling is the size of eQVzz/h, for the isotope's tabulated quadrupole moment Q (Stone, IAEA, INDC(NDS)-0833, 2021). A site's number counts its element's sites in the structure's order.", "The gradients are those of the magnetic state, whose order, uneven filling of the orbitals or slight distortion can give a site a gradient or an asymmetry that the structure's symmetry forbids. Where it makes a site's atoms differ, the largest is given. An NQR line leaves out the hyperfine field of that order, which would split it.", "The remaining notes are on the crystal's structure and ground state.", "r²SCAN can choose the wrong magnetic order, or give one to a crystal that really has none."], "caution": "Some of these results are doubtful; see the notes after them.", "structure": {"cell": {"a": 9.93, "b": 5.082, "c": 6.097, "beta": 115.68}, "sites": [["Ag", "2a", 0, 0, 0], ["Sr", "4i", 0.1996, 0, 0.7], ["B", "4i", 0.4793, 0, 0.2474], ["O", "4i", 0.3291, 0, 0.1569], ["O", "8j", 0.0641, 0.27, 0.2985]], "relaxed_in": "r²SCAN", "starting_structure": "a calculated one, made by putting other elements into a structure from the Materials Project or the Crystallography Open Database and relaxing it with the learned potential PET-OMat"}, "values": {"sites": {"Ag": {"Vzz_1e21_V_per_m2": 6.98, "asymmetry": 0.99}, "Sr": {"Vzz_1e21_V_per_m2": 4.91, "asymmetry": 0.58, "isotope": "87Sr", "quadrupole_coupling_size_MHz": 36.2, "highest_NQR_line_MHz": 5.86}, "B": {"Vzz_1e21_V_per_m2": 2.68, "asymmetry": 0.31, "Vzz_axis": "at 90° to its shortest bond (to O)", "isotope": "11B", "quadrupole_coupling_size_MHz": 2.63, "highest_NQR_line_MHz": 1.33}, "O1": {"Vzz_1e21_V_per_m2": -5.77, "asymmetry": 0.59, "isotope": "17O", "quadrupole_coupling_size_MHz": 3.57, "highest_NQR_line_MHz": 1.01}, "O2": {"Vzz_1e21_V_per_m2": -7.01, "asymmetry": 0.93, "isotope": "17O", "quadrupole_coupling_size_MHz": 4.34, "highest_NQR_line_MHz": 1.16}}}, "ground_state": {"method": "r²SCAN", "program": "dft", "energy_above_hull_meV_per_atom": 13, "magnetic_order": "antiferromagnetic"}, "notes_on_the_results": {"notes": ["By Löwdin's projections, B's p orbital along the axis of Vzz holds 0.55 electrons, and the two across it 0.65 each on average. These counts move charge from anions to cations, so they compare only between sites with like neighbours, and to about 0.03 electron. In our tests an imbalance of under 0.2 electron followed the gradient poorly.", "Where the asymmetry is near 1, Vzz's sign and axis say little.", "The remaining notes are on the crystal's structure and ground state.", "Without a U, the gap in r²SCAN of a compound with moments on an open d shell can be several times too narrow."]}, "run_times": {"this_property": ["r²SCAN single point with electric field gradients (22 atoms, 144 k-points, spin-polarised): 40 s on 16 vCPUs (AMD EPYC).", "r²SCAN single point (22 atoms, 144 k-points, spin-polarised): 59 s on 16 vCPUs (AMD EPYC).", "Together these used 26 vCPU-minutes."]}}